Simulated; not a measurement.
{"formula": "Ti2TaZn3", "space_group": "P4/mmm", "property": "Bader charges", "method": {"name": "r²SCAN, with Bader's analysis of the density", "program": "our DFT code", "known_error": "In our tests on over 100 crystals, our DFT code's and VASP's mean charges of an element differed by 0.01 e in the median, and by about 0.3 e at most, in perchlorates, where our DFT code's match a calculation with all the electrons."}, "notes": ["Sites are numbered by element in the order of the structure's list, and are given only where an element's atoms differ by 0.05 e or more.", "A Bader charge is not an oxidation state: in a salt it's usually smaller, and in an alloy it also counts how the atoms share the space.", "Our own script averages the atoms' charges, and gives any maximum of the density on a bond between two like atoms of a non-metal or metalloid to those atoms.", "Electrons between the atoms, as in an electride, count as an atom's unless the density has a maximum there.", "The values leave out spin–orbit coupling.", "The remaining notes are on the crystal's structure and ground state.", "r²SCAN can give a metal moments that are too large, or that the real one lacks, and can choose the wrong order."], "caution": "The crystal's structure or ground state is in some doubt; see the notes after the results.", "structure": {"cell": {"a": 2.824, "c": 11.648}, "sites": [["Ti", "2g", 0, 0, 0.3341], ["Ta", "1a", 0, 0, 0], ["Zn", "1d", 0.5, 0.5, 0.5], ["Zn", "2h", 0.5, 0.5, 0.1694]], "relaxed_in": "r²SCAN", "starting_structure": "a calculated one from the Alexandria database"}, "values": {"mean_charges_e": {"Ti": 1.02, "Ta": 0.53, "Zn": -0.86}, "charges_of_unlike_sites_e": {"Zn1": -1.0, "Zn2": -0.78}, "mean_basin_volumes_Å3": {"Ti": 12.2, "Ta": 16.6, "Zn": 17.3}}, "ground_state": {"method": "r²SCAN", "program": "our DFT code", "energy_above_hull_meV_per_atom": 46, "magnetic_order": "antiferromagnetic", "kind_of_order_is_decided_in_this_method": false}, "notes_on_the_results": {"notes": ["The remaining notes are on the crystal's structure and ground state.", "The magnetic order is undecided, since the lowest states are too close to rank with confidence."]}, "run_times": {"this_property": ["Our DFT code, r²SCAN single point with Bader charges (12 atoms, 648 k-points, spin-polarised): 34 s on 16 vCPUs (AMD EPYC)."]}}